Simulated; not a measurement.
{"material": "amorphous Ni₅₆Y₃₆Si₈", "nominal_atomic_percent": {"Ni": 56.0, "Si": 8.0, "Y": 36.0}, "how_its_cells_were_made": "The learned potential PET-MAD-S 1.6 cooled 6 melts of about 100 atoms (starting temperature 2000 to 2200 K) at 22 to 25 K/ps, with its pressure corrected to DFT's, to 45% of their starting temperature, and then to 300 K in a few ps. VASP, in r²SCAN at one k-point, without spin, then relaxed each glass's atoms and volume at 0 K. So fast a quench leaves more disorder than a real glass has, and the composition may really crystallise or unmix.", "cell": "Number 2 of 6. One cell's values scatter about the glass's.", "atoms_in_the_cell": {"Ni": 56, "Si": 8, "Y": 36}, "structure": {"method": "A learned potential's quench, relaxed in r²SCAN by VASP.", "cubic_cell_side_angstrom": 12.031, "positions_angstrom": {"Ni": [[6.12, 7.18, 5.36], [10.59, 5.2, 5.16], [2.28, 1.55, 9.08], [2.6, 11.07, 2.48], [9.44, 8.07, 9.81], [1.53, 4.91, 7.48], [1.72, 2.55, 6.96], [2.0, 5.48, 10.1], [6.97, 4.25, 1.95], [8.97, 1.68, 11.4], [4.1, 7.09, 9.17], [0.83, 3.45, 9.19], [4.49, 8.67, 11.93], [2.39, 5.34, 2.2], [2.16, 10.95, 9.42], [8.41, 5.95, 10.24], [4.35, 9.65, 9.78], [10.07, 7.45, 4.96], [2.18, 6.88, 4.05], [8.14, 2.21, 1.72], [11.21, 8.82, 11.3], [10.25, 0.7, 5.82], [11.3, 6.72, 0.09], [4.54, 7.5, 3.52], [0.56, 8.94, 4.03], [3.28, 3.01, 2.1], [9.35, 1.3, 8.99], [6.15, 5.07, 10.36], [4.98, 11.72, 3.27], [5.9, 7.7, 1.52], [1.72, 7.13, 8.36], [8.77, 10.64, 1.92], [0.31, 1.41, 4.86], [8.56, 4.32, 5.78], [6.96, 5.92, 0.42], [12.01, 4.17, 11.39], [0.56, 3.86, 1.68], [10.76, 0.18, 3.43], [10.88, 2.45, 0.64], [9.26, 8.81, 3.3], [7.54, 3.21, 3.93], [3.55, 3.69, 5.99], [3.23, 10.59, 0.14], [8.17, 8.76, 5.9], [10.28, 11.46, 7.9], [2.35, 0.44, 11.3], [8.52, 2.11, 6.07], [3.78, 1.26, 7.02], [0.72, 10.71, 11.36], [6.27, 5.0, 6.32], [3.85, 10.94, 7.34], [4.55, 9.7, 2.01], [5.68, 2.07, 2.61], [6.89, 10.55, 9.58], [10.32, 3.32, 9.93], [3.89, 0.77, 1.22]], "Si": [[1.29, 5.78, 0.28], [9.72, 0.59, 1.34], [5.92, 6.0, 8.29], [8.73, 9.46, 8.15], [7.3, 0.84, 10.17], [0.85, 11.27, 4.0], [2.81, 9.08, 8.06], [5.24, 11.61, 5.61]], "Y": [[6.56, 9.38, 3.75], [6.57, 7.96, 10.37], [7.98, 6.15, 3.72], [7.73, 3.52, 8.74], [2.41, 3.05, 11.61], [8.75, 8.0, 0.77], [2.35, 8.27, 1.87], [0.89, 1.05, 1.7], [6.3, 11.24, 0.57], [11.84, 1.05, 10.27], [11.56, 6.44, 2.77], [8.65, 6.6, 7.27], [9.38, 10.87, 10.77], [11.32, 5.93, 9.52], [9.31, 4.51, 0.24], [4.24, 5.94, 0.04], [5.8, 9.02, 7.38], [1.32, 4.1, 4.53], [7.6, 11.96, 7.37], [4.59, 0.32, 9.65], [3.88, 3.9, 8.67], [3.14, 9.63, 4.85], [5.98, 2.74, 12.03], [11.74, 9.45, 8.75], [11.38, 10.02, 1.72], [3.7, 6.44, 6.32], [11.01, 3.1, 7.13], [10.26, 2.89, 3.49], [1.97, 8.31, 10.75], [1.14, 11.96, 7.0], [4.8, 4.78, 3.51], [3.11, 1.26, 4.28], [7.8, 0.43, 3.83], [0.37, 7.1, 6.11], [10.37, 10.17, 5.38], [5.88, 2.44, 5.82]]}}, "density": {"method": "The volume that VASP's r²SCAN gave after the learned potential's quench.", "known_error": "Against 31 measured amorphous metals it was 3% high on average, and its root-mean-square error in a change was 9%.", "g_per_cm3": 6.4}, "resistivity": {"method": "Calculated by the Kubo–Greenwood formula, in r²SCAN without spin, by our plane-wave PAW DFT code, at 500 eV on a shifted 3×3×3 mesh. The formula's delta function is broadened to a half-width of 0.1 eV at 1/e of its height. The conductivity is averaged over the axes. The structure is VASP's relaxed one, with no thermal motion, so the temperature enters only by the Fermi function. Spin–orbit coupling, localisation beyond the cell, and a real sample's impurities, voids and surfaces are left out.", "known_error": "It narrowly missed our bar on 93 measured amorphous metals with under 40% of Mn, Fe and Co. It was about 10% low on average, and the root-mean-square error of the logarithm was 26% (32% among films), against 53% for one constant. By a split made afterwards, the 71 that are based on transition metals give 21% against 28%, with 83% of clearly different pairs in the right order, where our bar is 85%. All ten that measure over 300 µΩ cm came out at 0.4 to 0.7 of that. Only one of the 93 held nitrogen, and none was a boride or phosphide of an early transition metal.", "at_300_k_microohm_cm": 181.0, "at_other_broadenings_microohm_cm": {"0.05 eV": 180.0, "0.2 eV": 186.0, "0.4 eV": 188.0}, "notes_on_the_results": {"cautions": ["Among the checked alloys that were calculated at 100 to 200 µΩ cm, one constant did as well as this method (22%), so a small difference from another such alloy may not be real."]}}, "density_of_states": {"method": "Our sums over the same levels, in r²SCAN without spin, by our plane-wave PAW DFT code, each broadened by exp(−x²/s²) with s = 0.15 eV, and counting both spins.", "known_error": "It wasn't checked against measurements. A measured Sommerfeld coefficient is larger than the bare one, by the electrons' coupling to vibrations and spins.", "at_the_fermi_level_per_ev_and_atom": 0.7}, "run_times": ["r²SCAN ground state and Kubo–Greenwood sums in our DFT code (100 atoms): 287 s on 16 vCPUs (AMD EPYC)."]}